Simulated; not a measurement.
{"formula": "Gd2W3O12", "space_group": "Pbcn", "property": "dielectric response", "method": {"name": "r²SCAN finite displacements for the vibrations and the Born charges, by forces and Berry phases, and HSE06 perturbation theory for the electronic permittivity, at 0 K, in its magnetic order and averaged over that order's domains", "program": "dft", "known_error": "In our tests of this method on magnetic insulators in which HSE06 gave a value, most of them with a U, the electronic permittivity was typically 5% from the measured one (12 crystals, whose mean errors reached 10%), and the static one typically 7% (15, many measured at room temperature, whose mean errors reached 21%)."}, "notes": ["Perturbation theory here doesn't take r²SCAN with spin, so the electronic permittivity is HSE06's, on the same structure.", "The indices and the reflectance, at normal incidence, hold well below the gap and above the vibrations, and the polarisability is by Clausius and Mossotti's relation. A single permittivity is a mean over directions, and the single index and the reflectance follow from the mean electronic permittivity. The principal indices are listed lowest first, and the birefringence is their spread.", "Tensors have x along a and y in the plane of a and b, and a Born tensor is that of the atom at its site's listed position, with a row for each direction of the field. An element's sites are numbered in the structure's order.", "The listed frequencies are harmonic, at Γ and transverse, with each degenerate set given once. Stability away from Γ wasn't calculated.", "The values leave out spin–orbit coupling.", "The remaining notes are on the crystal's structure and ground state.", "In a wide-gap oxide of Ti, V, Nb, Ta, Mo or W, the gap in r²SCAN is typically 0 to 15% below the measured edge of absorption, by our tests.", "r²SCAN can choose the wrong magnetic order, or give one to a crystal that really has none."], "caution": "The crystal's structure or ground state is in some doubt; see the notes after the results.", "values": {"static_permittivity": 6.32, "electronic_permittivity": 2.59, "ionic_permittivity": 3.73, "refractive_index": 1.61, "principal_refractive_indices": [1.598, 1.611, 1.617], "birefringence": 0.019, "reflectance_below_the_gap": 0.054, "electronic_polarisability_Å3_per_formula_unit": 30.7, "static_permittivity_tensor": [[6.09, 0, 0], [0, 6.35, 0], [0, 0, 6.53]], "electronic_permittivity_tensor": [[2.55, 0, 0], [0, 2.62, 0], [0, 0, 2.59]], "born_charges_e": [{"site": "Gd", "mean": 4.91, "tensor": [[4.81, 0.13, -0.46], [-0.07, 5.0, -0.02], [-0.33, 0.47, 4.93]]}, {"site": "W1", "mean": 3.89, "tensor": [[3.26, 0, 0.18], [0, 4.23, 0], [0.18, 0, 4.17]]}, {"site": "W2", "mean": 3.96, "tensor": [[4.13, -0.17, 0.54], [0.02, 3.91, 0.28], [0.11, 0.42, 3.83]]}, {"site": "O1", "mean": -1.7, "tensor": [[-3.16, -1.07, 0.66], [-1.12, -1.15, 0.25], [0.57, 0.23, -0.8]]}, {"site": "O2", "mean": -1.86, "tensor": [[-1.24, -0.77, -0.9], [-0.96, -1.87, -1.51], [-1.16, -1.55, -2.47]]}, {"site": "O3", "mean": -1.71, "tensor": [[-1.39, -0.91, 0.74], [-1.1, -2.14, 1.18], [0.86, 1.11, -1.6]]}, {"site": "O4", "mean": -1.84, "tensor": [[-0.67, -0.35, 0.18], [-0.2, -3.84, 1.05], [0.11, 1.11, -1.02]]}, {"site": "O5", "mean": -1.77, "tensor": [[-0.71, -0.16, -0.2], [-0.07, -0.95, -0.92], [0, -0.93, -3.65]]}, {"site": "O6", "mean": -1.93, "tensor": [[-3.4, 1.23, -1.43], [1.03, -1.09, 0.54], [-1.26, 0.6, -1.3]]}], "infrared_active_frequencies_cm-1": [30, 36, 45, 52, 56, 56, 61, 64, 68, 73, 75, 98, 103, 110, 119, 123, 126, 126, 129, 129, 138, 142, 149, 151, 159, 162, 167, 169, 180, 181, 183, 197, 201, 203, 278, 282, 287, 288, 289, 291, 297, 301, 302, 303, 308, 314, 317, 323, 326, 328, 332, 333, 341, 348, 352, 353, 824, 826, 826, 827, 828, 833, 834, 834, 836, 837, 839, 963, 976, 982, 998, 999, 1000, 1001], "permittivity_that_each_adds": [0.02, 0.09, 0.04, 0.02, 0.01, 0.02, 0.01, 0.0, 0.04, 0.05, 0.03, 0.03, 0.16, 0.07, 0.14, 0.0, 0.18, 0.0, 0.07, 0.0, 0.06, 0.1, 0.07, 0.09, 0.19, 0.0, 0.0, 0.1, 0.46, 0.04, 0.05, 0.26, 0.02, 0.23, 0.01, 0.04, 0.04, 0.0, 0.0, 0.0, 0.0, 0.04, 0.01, 0.02, 0.0, 0.01, 0.0, 0.0, 0.01, 0.0, 0.0, 0.0, 0.0, 0.03, 0.0, 0.0, 0.18, 0.07, 0.27, 0.16, 0.09, 0.0, 0.04, 0.0, 0.0, 0.0, 0.02, 0.01, 0.0, 0.0, 0.0, 0.0, 0.0, 0.0], "other_optical_frequencies_cm-1": [27, 28, 31, 35, 36, 38, 38, 39, 47, 47, 49, 51, 53, 54, 56, 61, 62, 62, 64, 64, 66, 68, 71, 73, 75, 78, 84, 84, 94, 99, 99, 100, 108, 115, 117, 117, 127, 137, 140, 148, 151, 156, 157, 159, 164, 167, 170, 171, 177, 178, 180, 181, 182, 185, 193, 195, 195, 196, 197, 282, 285, 286, 288, 289, 291, 293, 297, 297, 299, 302, 305, 307, 307, 309, 311, 312, 318, 318, 319, 320, 322, 322, 324, 325, 328, 329, 330, 330, 335, 336, 341, 342, 346, 347, 349, 351, 352, 826, 826, 827, 827, 829, 829, 830, 830, 830, 834, 834, 834, 834, 836, 837, 837, 839, 839, 942, 963, 967, 975, 997, 998, 998, 998, 1005, 1006, 1009, 1013], "highest_polar_longitudinal_frequency_cm-1": 1002}, "structure": {"cell": {"a": 14.229, "b": 10.164, "c": 10.267}, "sites": [["Gd", "8d", 0.1178, 0.2492, 0.0312], ["W", "4c", 0, 0.9749, 0.25], ["W", "8d", 0.1425, 0.3905, 0.3851], ["O", "8d", 0.0343, 0.3191, 0.4329], ["O", "8d", 0.0611, 0.1256, 0.8631], ["O", "8d", 0.0818, 0.0762, 0.1665], ["O", "8d", 0.1384, 0.4371, 0.9127], ["O", "8d", 0.1607, 0.3601, 0.2167], ["O", "8d", 0.2353, 0.32, 0.4775]], "relaxed_in": "r²SCAN", "starting_structure": "a calculated one from the Materials Project"}, "ground_state": {"method": "r²SCAN", "program": "dft", "energy_above_hull_meV_per_atom": 32, "magnetic_order": "antiferromagnetic", "kind_of_order_is_decided_in_this_method": false}, "notes_on_the_results": {"notes": ["Of the 3.73 that the ions add to the mean permittivity, 0.46 comes from the vibration at 180 cm⁻¹ (kinetic energy 44% Gd, 37% O and 19% W). The lowest vibration that adds 0.1 or more is at 103 cm⁻¹ (74% O and 18% Gd), and adds 0.16. The polar vibrations' mean frequency, weighted by what each adds and taken over inverse squares, is 123 cm⁻¹. That leaves out those under 36 cm⁻¹, which together add only 0.02.", "The lowest optical vibration's kinetic energy is 43% W, 30% O and 28% Gd, and the highest one's 100% O.", "The structure's symmetry forbids piezoelectricity.", "For comparison, the crystal was relaxed again and calculated wholly in PBEsol, with a U of 6.2 eV on W. Its volume there is 0.1% smaller. Its gap on the k-mesh is then 4.05 eV. That gives a mean electronic permittivity of 2.89 and a static one of 6.85, with the lowest vibration at 29 cm⁻¹. That relaxation, and any run in PBEsol with phonons or Berry phases, count in this record's times, but not in its values.", "The remaining notes are on the crystal's structure and ground state.", "The crystal's relaxation began in space group P2_1/c with 68 atoms in the primitive cell, and ended within 0.03 Å of the higher symmetry of space group Pbcn.", "The crystal lies 32 meV per atom above another structure of this formula, one from the Materials Project in space group C2/c.", "The magnetic order is undecided, since the lowest states are too close to rank with confidence."]}, "run_times": {"this_property": ["r²SCAN finite-difference Γ-point phonons with their ground state (68 atoms, 8 k-points, spin-polarised): 3.0 h on 16 vCPUs (Intel Xeon).", "r²SCAN single point with Berry-phase polarisation, 103 runs (68 atoms, 18 k-points, spin-polarised): 67 s to 5.3 min each on 16 vCPUs, summing to 4.1 h.", "HSE06 single point (68 atoms, 2 k-points, spin-polarised): 2.4 min on 16 vCPUs (Intel Xeon).", "HSE06 DFPT permittivity and Born charges with their ground state (68 atoms, 2 k-points, further k-points of its own for the field's response, spin-polarised): 19 min on 32 vCPUs (Intel Xeon).", "PBEsol+U single point (68 atoms, 8 k-points, spin-polarised): 46 s on 16 vCPUs (Intel Xeon).", "PBEsol+U relaxation, 2 runs (68 atoms, spin-polarised): 78 s (8 k-points, 7 steps) and 2.8 min (36 k-points, 2 steps) on 16 vCPUs (Intel Xeon).", "PBEsol+U single point with band energies, 2 runs (68 atoms, 36 k-points, spin-polarised): 2.5 min (bands at 19 k-points) and 7.8 min (bands at 39 k-points) on 16 vCPUs.", "PBEsol+U DFPT Γ-point phonons, permittivity and Born charges with their ground state (68 atoms, 8 k-points, further k-points of its own for the field's response, spin-polarised): 34 min on 16 vCPUs (AMD EPYC).", "Together these used 137 vCPU-hours."]}}